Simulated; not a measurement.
{"step": "cyclo[C(CH2CH3)(O)CHCHCHCH]* → (EtCp)* + O*", "abbreviations": {"EtCp": "ethylcyclopentadienyl, C7H9"}, "face": "Ir(111)", "about": "Part of a network of reactions for the thermal atomic layer deposition of Ir on itself. The slab was cut from the crystal at rev-vdW-DF2's lattice (a = 3.859 Å), and is 11.1 Å thick, with its lowest 67% of atoms held. In rev-vdW-DF2's tests of this slab with Cl, CO and an adatom, a finer k-mesh than the energies' moved an energy of adsorption by up to 0.02 eV (1.0%), a wider cell (where the site was the same) by 0.05 eV (2.3%), and more held layers by 0.06 eV (2.9%), where the percentages are of those energies' mean size.", "method": "Plane-wave PAW DFT in our DFT code. rev-vdW-DF2 made the structures and vibrations, from starts that learned potentials proposed, and r²SCAN+rVV10, optB88-vdW and RPBE are single points on those structures. optB88-vdW is close kin to rev-vdW-DF2, so their agreement shows little, and RPBE has no dispersion, so it binds large fragments too weakly. A star marks what is adsorbed. Each fragment is alone in its cell on a clean face, where a film that grows is crowded and rough. Energies are electronic, with no zero-point energy unless they say so. The slab is Ir96, with its lowest 64 atoms held, in a cell of 1.03 nm² by 30 Å, with a dipole correction. Its k-mesh is 2×2 shifted for structures and 3×3 shifted for energies, which are extrapolated from a Gaussian smearing of 0.2 eV. Each energy had a search for lower electronic states. rev-vdW-DF2's also tested for a magnet, and the other methods have spin only where it found one. Wavenumbers are with the slab held still, so by the reduced mass the stretch of a bond to one of its atoms is too low, by up to about half where that atom is much the lighter. Reactants and products are each at their lowest found, and apart, from runs that aren't among those timed here. Atoms count as bonded within 1.22 times the sum of their covalent radii plus 0.1 Å, and hollows of different stacking aren't told apart.", "search": "The learned potential PET-MAD began 18 scans and 40 guesses with the bonds half made, and refined the lowest, which it also tried at 24 other places. Another learned potential climbed from 32 copies of the lowest tops. DFT tried 3 of the lowest paths, and a lower one may exist. Moves between sites and conformers are taken to be faster than the step. One calculator jumped between all these structures, which is the likely cause of any warning on its trajectory's energy.", "known_errors": ["Against 15 barriers of small molecules on Ru, Rh, Ir and NiAl, derived from measurements (three are those of functionals that match molecular beams, one of them RPBE), the mean absolute error was 0.41 eV (46% of the mean size) in rev-vdW-DF2, 0.50 (55%) in r²SCAN+rVV10, 0.35 (39%) in optB88-vdW and 0.16 (18%) in RPBE. On average rev-vdW-DF2 put the 7 from the gas 0.56 eV (77%) too low, the 5 splittings on the surface 0.29 eV (31%) too low and the 3 recombinations 0.28 eV (22%) too high. In rev-vdW-DF2, 29 differences between them of over 0.2 eV (0.87 on average) were 58% off, and 86% had the right sign. So rev-vdW-DF2 missed our pass mark (0.2 eV and 25%, with differences under 50% off and 85% right in sign). RPBE met it. Trends between faces are barely tested. No measured case had a halogen, a precursor or a large ligand, or was on Mo or a silicide.", "A random 162 steps were searched again on PET-MAD alone, about three times as hard and from another seed. In rev-vdW-DF2 its top was over 0.1 eV lower (about 14% of a typical barrier) in 24, and that much higher in 11. Only 10 of the lower ones were converged saddles that lead to the products, and those were at most 0.5 eV lower.", "As a test of the program alone, VASP made r²SCAN+rVV10 single points on the same structures for 1099 steps of smaller fragments without spin. Its barriers differed from our DFT code's by a mean 0.004 eV (0.6% of their mean size), and by at most 0.03."], "outcome": "The top is a saddle that was converged on DFT's forces, with a negative curvature along its mode. DFT relaxations from its two sides gave the structures before and after it. Those could stop at 0.05 eV/Å, so either may be a shelf and no true minimum.", "top_above_the_reactants_eV": {"rev-vdW-DF2": 0.89, "r²SCAN+rVV10": 0.9, "optB88-vdW": 0.89, "RPBE": 1.05, "range": "0.16 eV, 17% of their mean size (0.01 eV without RPBE)"}, "reaction_energy_eV": {"rev-vdW-DF2": -0.42, "r²SCAN+rVV10": -0.52, "optB88-vdW": -0.39, "RPBE": -0.19, "range": "0.33 eV, 87% of their mean size (0.13 eV without RPBE)", "signs": "agree"}, "rates": {"about": "By transition-state theory, at kT/h over the highest in free energy of the top and the two sides, with no tunnelling, diffusion or count of equivalent paths. Where two fragments meet, a constant is per site, and is to be multiplied by both coverages. The adsorbate's atoms vibrate harmonically on a rigid slab, with imaginary modes and those under 50 cm⁻¹ raised to that, which understates the entropy of what is loosely bound.", "°C": [200, 300, 400], "forward": {"rev-vdW-DF2_zero_point_change_to_the_top_eV": -0.05, "rev-vdW-DF2_prefactor_over_the_top_at_300_°C_per_s": "9.0e+12", "log10_rate_constant_per_s": {"rev-vdW-DF2": [3.9, 5.6, 6.7], "r²SCAN+rVV10": [3.8, 5.5, 6.6], "optB88-vdW": [4.0, 5.6, 6.8], "RPBE": [2.3, 4.2, 5.5], "range": [1.7, 1.4, 1.3], "range_without_RPBE": [0.2, 0.1, 0.2]}}, "backward": {"rev-vdW-DF2_zero_point_change_to_the_top_eV": 0.0, "rev-vdW-DF2_prefactor_over_the_top_at_300_°C_per_s": "7.1e+12", "log10_rate_constant_per_s": {"rev-vdW-DF2": [-1.3, 1.2, 3.0], "r²SCAN+rVV10": [-2.4, 0.3, 2.2], "optB88-vdW": [-0.8, 1.6, 3.3], "RPBE": [-0.4, 1.9, 3.6], "range": [2.0, 1.6, 1.4], "range_without_RPBE": [1.6, 1.3, 1.1]}}}, "in_rev-vdW-DF2": {"apart": {"cyclo[C(CH2CH3)(O)CHCHCHCH]*": "O to 1 Ir; C to 1 Ir (×4)", "(EtCp)*": "C to 1 Ir (×5)", "O*": "O to 3 Ir"}, "along_the_path": {"before": {"eV_against_the_top_on_the_structures_mesh": -0.35, "parting_C8–O9_Å": 1.48, "bonded": "O to 2 Ir; C to 1 Ir (×4)"}, "top": {"eV_against_the_top_on_the_structures_mesh": 0.0, "parting_C8–O9_Å": 1.96, "bonded": "O to 3 Ir; C to 1 Ir (×4)"}, "after": {"eV_against_the_top_on_the_structures_mesh": -0.21, "parting_C8–O9_Å": 2.55, "bonded": "O to 3 Ir; C to 1 Ir (×4)"}}, "at_the_top": {"bonds_to_the_slab_Å": {"O9–Ir(s)": [2.02, 2.14, 2.15], "C10–Ir(s)": [2.17], "C12–Ir(s)": [2.12], "C14–Ir(s)": [2.19], "C16–Ir(s)": [2.21]}, "own_bonds_Å": {"C1–C5": 1.53, "C5–C8": 1.5, "C8–C10": 1.47, "C10–C12": 1.51, "C12–C14": 1.49, "C8–C16": 1.47, "C14–C16": 1.45}, "bader_charge_e": -0.67, "bader_charges_e": {"C1": 0.03, "C5": 0.07, "C8": 0.11, "O9": -0.81, "C10": -0.09, "C12": -0.08, "C14": -0.08, "C16": -0.09}, "work_function_eV": {"clean": 5.75, "with_it": 4.29}, "d_band_centre_of_the_bonded_atoms_when_clean_eV": -2.13, "largest_move_of_a_slab_atom_Å": 0.24, "wavenumbers_cm-1": "308i 76 90 131 160 184 242 266 280 334 409 422 459 467 574 614 635 731 757 834 845 881 907 921 939 951 976 1028 1035 1041 1115 1183 1222 1231 1246 1293 1327 1352 1366 1397 1448 1451 2879 2950 2956 2992 3017 3029 3049 3051 3088", "structure_Å": "C1 0.00 0.00 4.10; H2 -0.15 -0.67 3.24; H3 1.08 0.13 4.24; H4 -0.40 -0.50 4.99; C5 -0.71 1.34 3.88; H6 -1.80 1.20 3.80; H7 -0.55 1.99 4.76; C8 -0.25 2.13 2.69; O9 -0.91 0.85 1.36; C10 1.14 2.22 2.22; H11 1.89 1.57 2.67; C12 1.47 3.69 2.08; H13 2.28 4.07 2.71; C14 0.15 4.38 2.16; H15 0.07 5.42 2.49; C16 -0.90 3.41 2.37; H17 -1.87 3.66 2.81; Ir(s) 0.73 1.59 0.18; Ir(s) -2.21 1.61 0.02; Ir(s) -0.75 -0.82 0.03; Ir(s) 2.01 3.97 0.05; Ir(s) -0.81 3.98 0.24"}}, "run_times": ["a search for a fragment's poses with the learned potential PET-MAD (113 atoms): 934 s on 16 vCPUs (AMD EPYC).", "a search for a step's saddles with the learned potential PET-MAD (113 atoms): 1,020 s on 16 vCPUs (AMD EPYC).", "rev-vdW-DF2 search for a saddle and its ends in our DFT code, with the learned potential PET-MAD choosing the steps (113 atoms): 1,426 s on 16 vCPUs (AMD EPYC).", "rev-vdW-DF2 relaxation of a slab in our DFT code (96 atoms): 58 s on 16 vCPUs (AMD EPYC).", "rev-vdW-DF2 single point on a slab in our DFT code, with a search for lower electronic states, 3 runs (96 to 113 atoms): 37 to 825 s each on 16 vCPUs (AMD EPYC).", "r²SCAN+rVV10 single point on a slab in our DFT code, with a search for lower electronic states, 2 runs (96 to 113 atoms): 276 to 484 s each on 16 vCPUs (AMD EPYC).", "optB88-vdW single point on a slab in our DFT code, with a search for lower electronic states, 2 runs (96 to 113 atoms): 70 to 150 s each on 16 vCPUs (AMD EPYC).", "RPBE single point on a slab in our DFT code, with a search for lower electronic states, 2 runs (96 to 113 atoms): 52 to 94 s each on 16 vCPUs (AMD EPYC).", "searches for saddles and their ends with a learned potential, and not DFT (113 atoms): 19 s on one shared H100.", "rev-vdW-DF2 force constants of an adsorbate by finite differences in our DFT code, 3 runs (113 atoms): 1,038 to 1,284 s each on 16 vCPUs (AMD EPYC)."]}